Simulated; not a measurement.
{"material": "amorphous SiO₂/largely crystalline HfO₂ with an oxide layer of 75% Sc and 25% Mo", "family": "dipole layers between amorphous silica and largely crystalline hafnia", "design": {"dopant": "Sc", "codopant": "Mo", "share": 25}, "added_cations_1e14_per_cm2": {"Mo": 1.81, "Sc": 5.44}, "method": "Learned potentials made this structure. NEP89 quenched the two films, and PET-MAD relaxed them, and then, with every mass set to 25 u, melted the middle of the stack at 5000 K, held it at 3200 K for 4.5 ps, cooled it to 1400 K in 9 ps and then to 100 K, and relaxed it. r²SCAN at 500 eV (PAW, Γ point, dipole correction) then relaxed it for up to 12 steps, towards 0.12 eV/Å. Atoms tagged 0 stayed where the potentials put them, and those tagged 2 moved as one body. The undoped stacks' and crystalline oxides' values were calculated beforehand in the DFT code, with the same PAW files. A threshold shift is the vacuum step of a blank, which is the same stack with a layer of HfO₂, less this stack's.", "check_against_measurements": "This method missed its check: for six elements, differences between mean shifts were 0.32 V off, where 0.25 was allowed and predicting no change gives 0.44. That supports a large change's direction, and not its size. The other quantities are unchecked. No measured shift was compared for Mo. Measured with Sc alone, in other stacks: −0.05 V for a whole film of its oxide, with fixed charge taken out (Adachi et al., ECS Transactions 11(4), 157, 2007).", "limits": "There is no silicon channel, gate metal or fixed charge, and the layer was put at the interface by hand. The potentials have no explicit long-range electrostatics. PET-MAD's energies favour large dipoles more than r²SCAN's do, so it probably exaggerates differences between layers. The slab's free faces can set its gap. The melt's height is fixed by an assumed volume for each oxide, which the added thickness mostly repeats.", "note": "This is one small glass. Its step scatters from glass to glass by 0.6 to 1.2 V, depending on the layer, so only the mean of many is a prediction. A state's shares are as the DFT code divides it among the atoms, and another division would give other shares.", "zero_of_the_shifts": "The blank only adds HfO₂ to HfO₂, which should shift nothing, yet its vacuum step lies 0.26 ± 0.05 V from that of the stack with no layer, for an unknown cause. So the zero of these shifts is unsure by about that much, and those from the blank were mostly more negative than the measured ones. This layer's mean shift is negative from the blank and positive from the stack with no layer, so the calculation doesn't show which way it moves a threshold.", "threshold_shift_of_all_cells_V": {"mean": -0.052, "standard_error": 0.078, "cells": 125, "mean_from_the_stack_with_no_layer": 0.204}, "r2SCAN": {"vacuum_step_hafnia_less_silica_eV": -1.688, "slab_gap_eV": 2.366, "highest_filled_state_shares": {"O": 0.95, "Si": 0.03, "Hf": 0.0, "Sc": 0.02, "Mo": 0.0}, "lowest_empty_state_shares": {"O": 0.4, "Si": 0.0, "Hf": 0.03, "Sc": 0.01, "Mo": 0.57}, "threshold_shift_V": 0.061, "largest_force_left_eV_per_angstrom": 0.102, "dopants": {"Mo": {"effective_coordination_number": 3.87, "oxygen_bond_angstrom": 1.785, "share_of_its_oxygens_on_Si": 0.0, "share_of_its_oxygens_on_Hf": 0.29}, "Sc": {"effective_coordination_number": 5.61, "oxygen_bond_angstrom": 2.129, "share_of_its_oxygens_on_Si": 0.21, "share_of_its_oxygens_on_Hf": 0.82}}, "Si_O_Si_bridges": 44, "oxygens_on_one_Si": 8, "O_O_bonds": 0}, "structure_from_the_learned_potentials": {"cell_angstrom": [10.5, 10.5, 29.0], "elements": "O O O Si O Si Si Si O O O O O O Si O Si Si O O O O O O Si O Si O O Si Si Si O Si O O O Si Si O O O O O O O O Si O O O Si O Si O O O O O O Si O Si O Si O Si O Si O Si O O O O O O O Hf O O O O O O Hf Hf Hf O Hf O Hf O O Hf O O O O O O O O O O Hf O O Hf O O O O Hf O Hf Hf O O O O Hf O Hf O O Hf O O O Hf Hf O O Hf Hf Hf Hf O Hf Hf O O Hf O O Sc Sc O O O Sc O O Sc Sc Mo O O O O O O O Sc O Mo", "tags": "10100011111111100111100011000101010111110011101110101110000000100111000011211211212212221111122212121121122211221111222221211221111121222221222111111111111111111111111", "positions_angstrom": [[5.743, 7.467, 11.329], [4.009, 0.845, 5.699], [1.213, 1.118, 12.154], [4.506, 9.771, 5.814], [3.148, 3.468, 6.166], [2.521, 4.906, 6.763], [3.972, 5.2, 9.609], [9.109, 2.928, 9.264], [5.978, 10.062, 12.324], [9.686, 6.008, 11.682], [8.876, 1.299, 12.527], [1.58, 6.71, 11.954], [1.163, 3.933, 11.634], [8.849, 6.475, 15.14], [5.291, 1.012, 12.024], [4.399, 2.02, 8.059], [7.486, 9.611, 6.005], [3.9, 2.215, 9.647], [3.811, 0.854, 12.735], [2.413, 1.729, 10.099], [7.992, 8.383, 11.844], [7.993, 0.663, 5.864], [10.472, 0.589, 6.248], [8.596, 8.468, 5.591], [6.517, 8.908, 11.354], [7.835, 6.525, 10.011], [9.773, 7.464, 6.147], [3.448, 8.718, 5.103], [9.188, 4.302, 8.276], [2.417, 10.492, 12.604], [3.411, 1.947, 6.762], [8.868, 7.257, 11.027], [0.634, 7.739, 5.257], [1.204, 2.373, 11.005], [2.069, 1.305, 7.42], [2.652, 9.111, 11.677], [3.468, 6.524, 10.396], [9.616, 7.931, 15.312], [0.637, 5.416, 12.227], [8.082, 2.999, 10.548], [2.666, 6.396, 6.055], [0.243, 10.16, 8.644], [9.839, 8.272, 10.26], [3.7, 3.73, 10.19], [0.088, 2.544, 14.688], [9.349, 5.873, 6.074], [6.25, 9.567, 9.856], [2.379, 7.642, 10.907], [1.699, 8.034, 9.484], [8.902, 1.745, 8.142], [4.983, 1.366, 10.472], [9.834, 4.478, 6.788], [5.59, 5.175, 9.781], [7.936, 2.562, 12.179], [0.0, 2.472, 9.952], [1.863, 9.152, 6.943], [10.144, 7.732, 7.724], [6.03, 9.548, 5.232], [9.42, 3.087, 5.982], [0.948, 4.583, 6.937], [9.185, 1.55, 6.542], [3.348, 5.159, 8.12], [6.231, 6.612, 10.015], [7.209, 9.273, 7.568], [2.166, 7.961, 5.828], [6.352, 2.149, 12.492], [0.243, 8.557, 8.989], [8.348, 3.763, 13.233], [1.078, 0.036, 7.304], [4.611, 9.432, 7.412], [5.838, 8.989, 8.366], [5.655, 7.423, 8.755], [3.074, 8.027, 16.571], [3.073, 1.081, 19.766], [1.625, 4.26, 23.845], [5.561, 2.75, 18.26], [8.943, 8.34, 16.777], [4.064, 0.751, 23.895], [1.812, 9.54, 16.062], [6.367, 8.437, 17.858], [1.66, 2.514, 21.888], [8.219, 4.123, 19.578], [1.624, 0.76, 23.841], [6.877, 7.755, 23.846], [0.563, 0.79, 20.163], [5.502, 4.254, 22.372], [0.254, 4.257, 22.369], [8.17, 6.003, 23.469], [8.148, 1.324, 15.329], [6.925, 2.569, 19.759], [4.908, 4.736, 13.199], [1.827, 6.115, 19.802], [2.862, 0.789, 16.472], [4.067, 4.253, 23.896], [5.502, 0.752, 22.373], [9.315, 0.756, 23.897], [0.719, 7.731, 15.643], [1.662, 9.505, 21.887], [8.755, 9.792, 19.048], [9.318, 4.255, 23.895], [0.26, 0.509, 16.327], [0.488, 7.761, 20.295], [9.633, 2.508, 22.079], [3.0, 7.766, 19.87], [8.214, 7.644, 20.104], [8.168, 9.503, 23.471], [9.638, 9.508, 22.082], [4.385, 2.503, 22.082], [6.891, 9.263, 19.675], [0.429, 4.363, 20.062], [6.912, 6.006, 21.886], [9.636, 6.006, 22.076], [0.513, 6.295, 18.192], [4.32, 4.373, 18.664], [5.685, 7.655, 20.245], [9.801, 4.487, 18.14], [8.167, 2.505, 23.472], [4.387, 9.502, 22.079], [6.913, 9.5, 21.888], [6.876, 4.257, 23.842], [1.626, 7.754, 23.839], [4.162, 1.094, 17.945], [1.663, 6.002, 21.883], [9.678, 7.928, 18.723], [0.561, 4.472, 16.438], [4.387, 6.003, 22.079], [0.251, 0.759, 22.372], [3.932, 9.692, 18.553], [3.084, 5.892, 18.107], [8.479, 6.171, 18.145], [2.192, 9.638, 19.808], [1.725, 2.627, 19.743], [9.318, 7.753, 23.892], [6.102, 0.68, 20.093], [0.254, 7.754, 22.367], [5.505, 7.752, 22.372], [2.918, 6.002, 23.468], [2.917, 2.504, 23.47], [4.067, 7.752, 23.896], [7.08, 5.966, 19.751], [2.918, 9.502, 23.47], [6.91, 2.503, 21.889], [6.874, 0.754, 23.842], [9.548, 4.31, 14.747], [0.938, 9.388, 18.207], [1.82, 10.078, 14.071], [1.886, 6.2, 16.413], [7.286, 7.004, 16.695], [3.446, 4.94, 15.586], [2.957, 2.92, 17.955], [2.997, 4.318, 20.151], [9.96, 0.63, 14.004], [8.035, 1.735, 18.14], [5.959, 6.315, 15.278], [1.252, 2.359, 16.307], [10.038, 0.584, 18.277], [5.081, 4.825, 14.865], [9.493, 9.174, 14.316], [5.886, 0.866, 16.683], [0.537, 5.251, 13.816], [8.471, 3.79, 16.578], [0.294, 2.535, 18.186], [5.726, 4.268, 20.266], [5.753, 5.853, 18.155], [4.362, 7.726, 18.244], [5.993, 3.351, 15.541], [7.181, 2.102, 16.486]]}, "structure_after_r2SCAN": {"cell_angstrom": [10.5, 10.5, 29.0], "elements": "O O O Si O Si Si Si O O O O O O Si O Si Si O O O O O O Si O Si O O Si Si Si O Si O O O Si Si O O O O O O O O Si O O O Si O Si O O O O O O Si O Si O Si O Si O Si O Si O O O O O O O Hf O O O O O O Hf Hf Hf O Hf O Hf O O Hf O O O O O O O O O O Hf O O Hf O O O O Hf O Hf Hf O O O O Hf O Hf O O Hf O O O Hf Hf O O Hf Hf Hf Hf O Hf Hf O O Hf O O Sc Sc O O O Sc O O Sc Sc Mo O O O O O O O Sc O Mo", "tags": "10100011111111100111100011000101010111110011101110101110000000100111000011211211212212221111122212121121122211221111222221211221111121222221222111111111111111111111111", "positions_angstrom": [[5.749, 7.408, 11.304], [4.009, 0.845, 5.699], [1.146, 1.144, 11.997], [4.506, 9.771, 5.814], [3.148, 3.468, 6.166], [2.521, 4.906, 6.763], [4.008, 5.167, 9.593], [8.992, 2.949, 9.226], [5.826, 9.97, 12.325], [9.689, 6.046, 11.694], [8.652, 1.242, 12.222], [1.599, 6.763, 11.931], [1.189, 4.01, 11.603], [8.553, 6.409, 14.703], [5.113, 0.896, 11.977], [4.399, 2.02, 8.059], [7.486, 9.611, 6.005], [3.83, 2.201, 9.609], [3.661, 0.793, 12.746], [2.264, 1.901, 9.932], [7.954, 8.395, 11.777], [7.993, 0.663, 5.864], [10.472, 0.589, 6.248], [8.596, 8.468, 5.591], [6.464, 8.879, 11.334], [7.871, 6.524, 9.972], [9.773, 7.464, 6.147], [3.448, 8.718, 5.103], [9.188, 4.302, 8.276], [2.279, 10.463, 12.443], [3.411, 1.947, 6.762], [8.868, 7.281, 11.002], [0.634, 7.739, 5.257], [1.124, 2.464, 10.948], [2.069, 1.305, 7.42], [2.647, 9.137, 11.494], [3.482, 6.488, 10.376], [9.277, 7.881, 14.907], [0.658, 5.475, 12.198], [7.803, 2.978, 10.341], [2.666, 6.396, 6.055], [0.243, 10.16, 8.644], [9.874, 8.288, 10.273], [3.801, 3.7, 10.208], [-0.167, 2.526, 14.278], [9.349, 5.873, 6.074], [6.225, 9.566, 9.856], [2.396, 7.627, 10.819], [1.694, 7.955, 9.397], [8.902, 1.745, 8.142], [4.725, 1.15, 10.428], [9.834, 4.478, 6.788], [5.629, 5.161, 9.711], [7.703, 2.504, 11.939], [-0.194, 2.591, 10.075], [1.863, 9.152, 6.943], [10.144, 7.732, 7.724], [6.03, 9.548, 5.232], [9.42, 3.087, 5.982], [0.948, 4.583, 6.937], [9.185, 1.55, 6.542], [3.348, 5.159, 8.12], [6.264, 6.59, 9.979], [7.209, 9.273, 7.568], [2.166, 7.961, 5.828], [6.144, 2.089, 12.336], [0.247, 8.555, 8.974], [8.105, 3.74, 12.933], [1.078, 0.036, 7.304], [4.611, 9.432, 7.412], [5.838, 8.989, 8.366], [5.655, 7.423, 8.755], [2.751, 7.859, 16.054], [2.653, 0.964, 19.307], [1.168, 4.17, 23.344], [5.168, 2.69, 17.732], [8.526, 8.293, 16.325], [3.606, 0.661, 23.394], [1.52, 9.411, 15.741], [5.957, 8.348, 17.375], [1.203, 2.423, 21.388], [7.77, 4.052, 19.117], [1.166, 0.67, 23.341], [6.419, 7.664, 23.345], [0.129, 0.68, 19.684], [5.044, 4.164, 21.871], [-0.204, 4.166, 21.869], [7.712, 5.913, 22.969], [7.86, 1.204, 14.929], [6.482, 2.502, 19.262], [4.458, 4.619, 12.785], [1.391, 6.028, 19.302], [2.534, 0.703, 16.032], [3.609, 4.163, 23.395], [5.044, 0.662, 21.872], [8.857, 0.666, 23.397], [0.351, 7.683, 15.313], [1.205, 9.414, 21.387], [8.319, 9.712, 18.578], [8.86, 4.165, 23.394], [-0.072, 0.45, 15.879], [0.06, 7.694, 19.812], [9.175, 2.417, 21.579], [2.57, 7.664, 19.386], [7.771, 7.557, 19.635], [7.71, 9.412, 22.97], [9.18, 9.418, 21.581], [3.927, 2.412, 21.581], [6.465, 9.176, 19.177], [-0.011, 4.262, 19.604], [6.454, 5.915, 21.385], [9.178, 5.915, 21.575], [0.047, 6.211, 17.742], [3.867, 4.288, 18.134], [5.242, 7.566, 19.742], [9.383, 4.397, 17.73], [7.709, 2.414, 22.972], [3.929, 9.412, 21.579], [6.455, 9.409, 21.388], [6.419, 4.167, 23.341], [1.168, 7.663, 23.338], [3.798, 0.987, 17.516], [1.205, 5.911, 21.382], [9.236, 7.83, 18.26], [0.243, 4.345, 16.126], [3.929, 5.912, 21.578], [-0.207, 0.668, 21.871], [3.472, 9.573, 18.034], [2.625, 5.8, 17.625], [8.03, 6.093, 17.67], [1.761, 9.531, 19.34], [1.311, 2.516, 19.272], [8.86, 7.663, 23.391], [5.626, 0.599, 19.538], [-0.204, 7.664, 21.866], [5.047, 7.662, 21.872], [2.46, 5.912, 22.967], [2.459, 2.414, 22.97], [3.609, 7.662, 23.395], [6.618, 5.891, 19.251], [2.46, 9.411, 22.969], [6.452, 2.413, 21.388], [6.416, 0.663, 23.341], [9.289, 4.277, 14.425], [0.528, 9.29, 17.737], [1.516, 9.939, 13.769], [1.477, 6.04, 15.832], [6.886, 6.954, 16.205], [3.199, 4.727, 15.293], [2.553, 2.787, 17.5], [2.558, 4.223, 19.648], [9.753, 0.56, 13.679], [7.65, 1.672, 17.696], [5.634, 6.206, 14.764], [0.946, 2.277, 15.914], [9.615, 0.495, 17.785], [4.766, 4.696, 14.432], [9.233, 9.13, 13.932], [5.532, 0.746, 16.214], [0.522, 5.29, 13.797], [8.163, 3.711, 16.112], [-0.119, 2.424, 17.752], [5.263, 4.185, 19.76], [5.313, 5.768, 17.643], [3.936, 7.601, 17.754], [5.733, 3.23, 15.039], [6.816, 1.975, 16.021]]}, "run_times": ["melt and quench of 2 cells with the learned potential PET-MAD, 64 runs (167 atoms): 2,486 to 5,265 s each on 4 vCPUs (AMD EPYC, Intel Xeon).", "r²SCAN relaxation, 127 runs (167 atoms): 100 to 968 s each on 16 vCPUs (AMD EPYC, Intel Xeon).", "HSE06 single point, 4 runs (167 atoms): 435 to 449 s each on 16 vCPUs (AMD EPYC)."]}